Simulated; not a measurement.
{"property": "formation energy and charge levels of a defect in a 2D semiconductor or insulator", "host": "monolayer WS₂ (2H)", "formula": "WS2", "defect": "an adatom of Zr", "symbol": "Zr_ad", "series": ["Adatoms on monolayer WS₂, with what is put in changing", "Monolayers with Zr as an adatom, with the host changing"], "method": "Plane-wave PAW DFT in our DFT code, on a free-standing monolayer that repeats only in its plane, with no symmetry and no vibrations. r²SCAN+rVV10 made 117 rough relaxations in a cell of 48 sites at one k-point, from different sites, remade bonds, random moves and net spins, and from the lowest neutral shapes among 120 relaxations in the learned potential PET-MAD and in another. r²SCAN+rVV10 relaxed the lowest few at each charge in the main cell of 108 sites at Γ, and HSE06, which has no dispersion here, relaxed the lowest few of those, and each charge's shape at the next. r²SCAN+rVV10 also tried HSE06's lowest. rev-vdW-DF2 relaxed only r²SCAN+rVV10's lowest, or failing that HSE06's. Each of these three functionals has its own lattice, which is held. Forces were brought under 0.025 eV/Å. The charges from −2 to +2 were tried. The screened hybrid is a single point on HSE06's structure. It is r²SCAN with a share of exact exchange that follows the sheet's calculated screening, from 7% at short range to 100% at long range. Spin–orbit coupling is only in the values that name it, which are single points with any moment along the normal. Each listed charge's lowest state in the main cell was tested by our DFT code's search for lower electronic states. A charged cell is corrected to a lone defect by our own form of the dielectric-slab correction (after Komsa and others, Phys. Rev. X 4, 031044), with r²SCAN+rVV10's static polarisabilities and the far atoms' potentials.", "lab_check_and_known_error": "This kind missed its lab check for levels, sites and ionisation energies, and passed it for the type of doping. The levels were measured by tunnelling in Mo and W dichalcogenides on substrates, while these sheets are free, and are themselves uncertain by 0.1 to 0.35 eV. With spin–orbit shifts added, HSE06's one-electron levels missed 21 measured depths by 0.30 eV on average (14% of the gap, against a mark of 10%), mostly by being shallower, and ordered 87% of clearly different pairs rightly. Its charge transition levels missed 12 by 0.29 eV (15%), the screened hybrid's by 0.27 (14%), and both ordered only 55% rightly. HSE06 had the measured type of doping in 24 of 26 cases, and the site, shape or spin in 10 of 14, some of them measured on thicker crystals, and two hosts' ionisation energies missed by 3% on average. Before doubtful measurements were set aside those were 25 of 29, 10 of 15 and, for three hosts, 6%. No formation energy was checked against a measurement. In r²SCAN+rVV10, and mostly in Mo and W dichalcogenides, a cell about twice as large moved formation energies and levels by 0.02 eV on average (under 1% of the mean energy or gap), though a shallow carrier's can move by 0.2. In that functional VASP repeated 49 formation energies to 0.02 eV on average (0.7% of their mean size), and 99 levels to under 0.01 eV (0.3% of the gap). In 59 cases from across this kind, a search with three times the starts found an HSE06 state that was over 0.1 eV lower (4% of a typical gap) at 10 of 195 charges, by up to 0.85 eV, though at none in a Mo or W dichalcogenide.", "definitions": "A defect counts as named while its guests stay near their sites and no other atom leaves its own by most of a bond. Other defects of the same atoms, such as swaps, weren't searched in full. Charge transition levels are thermodynamic, between the lowest shapes and spins found at each charge, and include the weakly screened energy of charging a sheet in vacuum. Of the band gaps, only the screened hybrid's and G₀W₀'s have that energy too, so a level just beyond another method's edge (a negative depth) can be inside a free sheet's gap. The screened hybrid's depths can be a few tenths of an eV too large, as its gap is mostly wider than G₀W₀'s and lacks spin–orbit coupling. A substrate or a dielectric would narrow the gap, and make donors and acceptors shallower. A carrier spreads over the cell if its mean weight on the outer half of the atoms is over 60% of that on all. A charge that is only such a carrier isn't counted, and a method that doesn't hold a charge has no value for its levels. A defect that is positive at mid-gap acts as a donor, and one that is negative as an acceptor, while a neutral one may still be a deep trap. There two charges are given where a level lies within 0.1 eV, and a neutral defect's spread carrier counts as given up. The screening length is 2π times the in-plane polarisability. One-electron levels are Kohn–Sham eigenvalues above that method's valence band, aligned by the far atoms with no charge correction. They're among the ten bands on either side of the last filled one, less those that spread over the cell. Without spin or spin–orbit coupling each holds two electrons. HSE06's solid reservoirs have r²SCAN+rVV10's cells, which are scaled to its own minimum unless they hold layers, chains or molecules. In a limit that is rich in one of the host's elements, the monolayer sets the other's, and no further compound is considered. A method in which the monolayer is unstable against its elements has no such limits. Heights count from the bent sheet, and nearest atoms are in Å from the defect's middle, with z along the normal. Moments are Hirshfeld's. A small v is a vacancy.", "notes": ["In HSE06 and r²SCAN+rVV10 neutral Zr_ad is metastable, since the same atoms are lower as another defect, which is described at the end. No barrier between them was calculated, and no other neutral value is of that form.", "At the charge -2, HSE06 didn't hold a further electron at the defect.", "In the screened hybrid the charge -1 is stable over less than 0.15 eV, which is within the method's error."], "host_values": {"lattice_constants_Å": {"HSE06": [3.159], "r²SCAN+rVV10": [3.17], "rev-vdW-DF2": [3.173]}, "bonds_in_HSE06_Å": {"W–S": [2.4]}, "band_gap_eV": {"HSE06": 2.36, "screened hybrid": 2.93, "r²SCAN+rVV10": 1.97, "rev-vdW-DF2": 1.86, "r²SCAN+rVV10 with spin–orbit coupling": 1.71, "G₀W₀ from r²SCAN, on HSE06's structure": 2.7}, "valence_band_from_the_vacuum_eV": {"HSE06": -6.11, "screened hybrid": -6.43, "r²SCAN+rVV10": -5.95, "rev-vdW-DF2": -5.93, "r²SCAN+rVV10 with spin–orbit coupling": -5.72}, "static_screening_length_in_r²SCAN+rVV10_Å": 37.7, "formation_energy_eV_per_formula_unit": {"HSE06": -2.74, "r²SCAN+rVV10": -2.55, "rev-vdW-DF2": -2.49}}, "formation_energy_when_neutral_eV": {"caution": "Some of these results are doubtful; see the notes after them.", "from hcp Zr": {"HSE06": 3.88, "r²SCAN+rVV10": 3.71, "rev-vdW-DF2": 3.82}, "notes_on_the_results": {"caution": ["At the charge 0 the same atoms were 1.8 eV lower as another defect, in HSE06, which isn't counted."]}}, "energy_released_as_the_free_neutral_atom_joins_the_sheet_eV": {"HSE06": 1.82, "r²SCAN+rVV10": 2.24, "rev-vdW-DF2": 2.53}, "charge_with_the_Fermi_level_at_mid_gap": {"HSE06": "+1", "screened hybrid": "+1", "r²SCAN+rVV10": "+1", "rev-vdW-DF2": "+1 or 0"}, "charges_stable_within_the_gap": {"HSE06": [2, 1, 0], "screened hybrid": [2, 1, 0, -1]}, "charge_transition_levels": [{"transition": "(+2/+1)", "from_the_vacuum_eV": {"HSE06": -5.71, "screened hybrid": -5.81, "r²SCAN+rVV10": -5.85, "rev-vdW-DF2": -5.97, "r²SCAN+rVV10 with spin–orbit coupling": -5.85}, "above_the_valence_band_eV": {"HSE06": 0.4, "screened hybrid": 0.62, "r²SCAN+rVV10": 0.1, "rev-vdW-DF2": -0.04, "r²SCAN+rVV10 with spin–orbit coupling": -0.13}, "below_the_conduction_band_eV": {"HSE06": 1.96, "screened hybrid": 2.3, "r²SCAN+rVV10": 1.87, "rev-vdW-DF2": 1.91, "r²SCAN+rVV10 with spin–orbit coupling": 1.84}}, {"transition": "(+1/0)", "caution": "Some of these results are doubtful; see the notes after them.", "from_the_vacuum_eV": {"HSE06": -4.55, "screened hybrid": -4.62, "r²SCAN+rVV10": -4.7, "rev-vdW-DF2": -4.93, "r²SCAN+rVV10 with spin–orbit coupling": -4.72}, "above_the_valence_band_eV": {"HSE06": 1.56, "screened hybrid": 1.81, "r²SCAN+rVV10": 1.25, "rev-vdW-DF2": 1.0, "r²SCAN+rVV10 with spin–orbit coupling": 1.0}, "below_the_conduction_band_eV": {"HSE06": 0.8, "screened hybrid": 1.12, "r²SCAN+rVV10": 0.72, "rev-vdW-DF2": 0.86, "r²SCAN+rVV10 with spin–orbit coupling": 0.71}, "notes_on_the_results": {"caution": ["At the charge 0 the same atoms were 1.8 eV lower as another defect, in HSE06, which isn't counted."]}}, {"transition": "(0/-1)", "caution": "Some of these results are doubtful; see the notes after them.", "from_the_vacuum_eV": {"HSE06": -3.51, "screened hybrid": -3.59, "r²SCAN+rVV10": -3.66, "rev-vdW-DF2": -3.87, "r²SCAN+rVV10 with spin–orbit coupling": -3.68}, "above_the_valence_band_eV": {"HSE06": 2.6, "screened hybrid": 2.84, "r²SCAN+rVV10": 2.29, "rev-vdW-DF2": 2.06, "r²SCAN+rVV10 with spin–orbit coupling": 2.05}, "below_the_conduction_band_eV": {"HSE06": -0.24, "screened hybrid": 0.09, "r²SCAN+rVV10": -0.32, "rev-vdW-DF2": -0.19, "r²SCAN+rVV10 with spin–orbit coupling": -0.33}, "notes_on_the_results": {"caution": ["At the charge 0 the same atoms were 1.8 eV lower as another defect, in HSE06, which isn't counted."]}}], "agreement_of_the_methods": "HSE06, r²SCAN+rVV10 and rev-vdW-DF2 agree on the sign of the formation energy from the elements, and span 0.17 eV, or 4% of the largest. HSE06, screened hybrid, r²SCAN+rVV10 and rev-vdW-DF2 agree on its charge at mid-gap, though a level lies close to there. From the vacuum, the 4 functionals' (+2/+1) levels span 0.26 eV, or 11% of HSE06's gap. From the vacuum, the 4 functionals' (+1/0) levels span 0.38 eV, or 16% of HSE06's gap. From the vacuum, the 4 functionals' (0/-1) levels span 0.36 eV, or 15% of HSE06's gap.", "states": [{"charge": 2, "method": "HSE06", "net_spin_μB": 2, "structure": "One Zr lies 1.66 Å beyond the sheet's outer plane of atoms, in line with a site of W along the normal, with 3 S at 2.50 Å and 1 W at 3.22 Å.", "largest_moments_μB": ["Zr 1.60", "S 0.06", "S 0.06", "S 0.06"], "Bader_charges_e": ["Zr +1.50"], "one_electron_levels_in_the_gap_eV": {"HSE06": ["1.70: up, empty, 36% on S, 36% on Zr, 27% on W", "1.88 (×2): up, empty, 38% on Zr, 32% on S, 30% on W", "2.18: up, empty, 44% on Zr, 40% on W, 16% on S", "2.31: up, empty, 48% on W, 40% on Zr, 13% on S", "2.05: down, empty, 48% on W, 36% on S, 16% on Zr", "2.08 (×2): down, empty, 35% on S, 33% on W, 32% on Zr", "2.12 (×2): down, empty, 40% on W, 38% on S, 22% on Zr"], "r²SCAN+rVV10 with spin–orbit coupling": ["1.00: empty", "1.14: empty", "1.21: empty", "1.33 (×2): empty", "1.41: empty", "1.48 (×2): empty", "1.70: empty"]}, "charge_correction_eV": 3.77, "nearest_atoms": ["Zr 0.00 0.00 3.25", "S 0.00 1.87 1.59", "S 1.62 -0.93 1.59", "S -1.62 -0.93 1.59", "W 0.00 0.00 0.04"]}, {"charge": 1, "method": "HSE06", "net_spin_μB": 3, "structure": "One Zr lies 1.72 Å beyond the sheet's outer plane of atoms, in line with a site of W along the normal, with 3 S at 2.54 Å and 1 W at 3.22 Å.", "largest_moments_μB": ["Zr 1.99", "S 0.12", "S 0.12", "S 0.12", "W 0.07", "W 0.07", "W 0.07"], "Bader_charges_e": ["Zr +1.21"], "one_electron_levels_in_the_gap_eV": {"HSE06": ["0.51 (×2): up, filled, 67% on Zr, 20% on S, 14% on W", "1.44: up, filled, 41% on Zr, 34% on S, 25% on W", "2.22 (×2): up, empty, 37% on S, 36% on W, 27% on Zr"], "r²SCAN+rVV10 with spin–orbit coupling": ["0.30: filled", "0.33: filled", "1.04: filled", "1.45: empty", "1.54: empty", "1.63 (×2): empty"]}, "charge_correction_eV": 1.05, "nearest_atoms": ["Zr 0.00 0.00 3.32", "S -1.63 -0.94 1.62", "S 1.64 -0.94 1.62", "S 0.00 1.90 1.62", "W 0.00 0.00 0.09"], "next_states_found": [{"higher_by_eV": {"HSE06": 0.21}, "net_spin_μB": 1, "structure": "One Zr lies 1.68 Å beyond the sheet's outer plane of atoms, in line with a site of W along the normal, with 3 S at 2.49 Å and 1 W at 3.24 Å."}]}, {"charge": 0, "method": "HSE06", "net_spin_μB": 4, "structure": "One Zr lies 1.64 Å beyond the sheet's outer plane of atoms, in line with a site of W along the normal, with 3 S at 2.45, 2.48 and 2.51 Å and 1 W at 3.16 Å.", "largest_moments_μB": ["Zr 2.05", "W 0.30", "S 0.19", "S 0.16", "W 0.16", "S 0.15", "W 0.14"], "Bader_charges_e": ["Zr +1.13"], "one_electron_levels_in_the_gap_eV": {"HSE06": ["0.92: up, filled, 61% on Zr, 22% on S, 16% on W", "0.99: up, filled, 61% on Zr, 23% on S, 17% on W", "1.68: up, filled, 35% on W, 34% on S, 30% on Zr", "1.74: up, filled, 37% on S, 32% on W, 31% on Zr"], "r²SCAN+rVV10 with spin–orbit coupling": ["0.66: filled", "0.76: filled", "1.30: filled", "1.33: filled", "1.64: empty"]}, "nearest_atoms": ["Zr 0.00 0.00 3.24", "S -1.61 -0.98 1.68", "S 0.10 1.89 1.64", "S 1.70 -0.93 1.64", "W 0.05 0.00 0.09"], "next_states_found": [{"higher_by_eV": {"HSE06": 0.12}, "net_spin_μB": 2, "structure": "One Zr lies 1.47 Å beyond the sheet's outer plane of atoms, in line with a site of W along the normal, with 3 S at 2.40 and 2.46 (×2) Å and 1 W at 3.12 Å. Of the host's atoms, these have drawn apart: S–W from 2.40 to 3.11 Å."}]}, {"charge": -1, "method": "HSE06", "net_spin_μB": 5, "structure": "One Zr lies 1.61 Å beyond the sheet's outer plane of atoms, in line with a site of W along the normal, with 3 S at 2.44 Å and 1 W at 3.15 Å.", "largest_moments_μB": ["Zr 2.17", "W 0.54", "S 0.21", "S 0.21", "S 0.21", "W 0.16", "W 0.16"], "Bader_charges_e": ["Zr +1.01"], "one_electron_levels_in_the_gap_eV": {"HSE06": ["1.36 (×2): up, filled, 53% on Zr, 26% on S, 21% on W", "1.92 (×3): up, filled, 36% on S, 35% on W, 29% on Zr"], "r²SCAN+rVV10 with spin–orbit coupling": ["1.07 (×2): filled", "1.43: filled", "1.48: filled", "1.56: filled"]}, "charge_correction_eV": 0.73, "nearest_atoms": ["Zr 0.00 0.00 3.21", "S -1.65 -0.95 1.68", "S 1.65 -0.95 1.68", "S 0.00 1.91 1.68", "W 0.00 0.00 0.06"], "next_states_found": [{"higher_by_eV": {"HSE06": 0.21}, "net_spin_μB": 3, "structure": "One Zr lies 1.58 Å beyond the sheet's outer plane of atoms, in line with a site of W along the normal, with 3 S at 2.42 and 2.50 (×2) Å and 1 W at 3.22 Å. Of the host's atoms, these have drawn apart: S–W from 2.40 to 3.04 Å."}]}], "lowest_neutral_shapes_of_the_search": [{"method": "r²SCAN+rVV10, roughly, in the small cell", "above_the_lowest_eV": 0.0, "net_spin_μB": 4, "structure": "One Zr lies 1.68 Å beyond the sheet's outer plane of atoms, in line with a site of W along the normal, with 3 S at 2.47, 2.51 and 2.53 Å and 1 W at 3.22 Å."}, {"method": "r²SCAN+rVV10, roughly, in the small cell", "above_the_lowest_eV": 0.18, "net_spin_μB": 2, "structure": "One Zr lies 1.48 Å beyond the sheet's outer plane of atoms, in line with a site of W along the normal, with 3 S at 2.39 and 2.46 (×2) Å and 1 W at 3.14 Å. Of the host's atoms, these have drawn apart: S–W from 2.41 to 3.08 Å."}, {"method": "r²SCAN+rVV10, roughly, in the small cell", "above_the_lowest_eV": 0.43, "net_spin_μB": 0, "structure": "One Zr lies 1.21 Å beyond the sheet's outer plane of atoms, in line with a site of W along the normal, with 3 S at 2.34 and 2.41 (×2) Å and 2 W at 2.78 and 3.95 Å. Of the host's atoms, these have drawn apart: S–W from 2.41 to 3.28 Å."}, {"method": "r²SCAN+rVV10, roughly, in the small cell", "above_the_lowest_eV": 0.47, "net_spin_μB": 4, "structure": "One Zr lies 2.05 Å beyond the sheet's outer plane of atoms, in a hollow, with 3 S at 2.68, 2.71 and 2.73 Å."}], "the_same_neutral_atoms_as_another_defect": {"lower_by_eV": {"HSE06": 1.75, "r²SCAN+rVV10": 1.6}, "method": "HSE06", "net_spin_μB": 0, "structure": "One S lies 2.52 Å outwards and 0.69 Å sideways from a site of S, with 1 Zr at 2.22 Å. From it, that site's other neighbours are 3 W at 4.20 and 4.71 (×2) Å. One Zr lies 0.80 Å outwards and 0.71 Å sideways from a site of S, with 5 S at 2.22, 2.64 (×2) and 3.31 (×2) Å and 4 W at 2.92 (×2), 3.38 and 3.74 Å."}, "run_times": ["r²SCAN+rVV10 single point in our DFT code (48 atoms): 13 s on 4 vCPUs (AMD EPYC).", "r²SCAN+rVV10 rough relaxations of the search, up to eight in turn, in our DFT code, 20 runs (49 atoms): 31 to 8,996 s each on 4 vCPUs (AMD EPYC, Intel Xeon).", "relaxations with a learned potential, and not DFT (49 atoms): 11 s on one shared H100.", "relaxations with the learned potential PET-MAD, and not DFT (49 atoms): 68 s on 16 vCPUs (Intel Xeon).", "r²SCAN+rVV10 single point in our DFT code, 6 runs (108 to 109 atoms): 21 to 171 s each on 16 vCPUs (AMD EPYC, AMD EPYC 9755).", "r²SCAN+rVV10 relaxation in our DFT code, 15 runs (109 atoms): 53 to 1,619 s each on 16 vCPUs (AMD EPYC, Intel Xeon, Intel Xeon 6975P-C).", "HSE06 single point in our DFT code (108 atoms): 15 s on one H200.", "HSE06 relaxation in our DFT code (109 atoms): 184 s on 16 vCPUs (AMD EPYC).", "HSE06 relaxation in our DFT code, 6 runs (109 atoms): 12 to 21 s each on one H200.", "HSE06 relaxation in our DFT code, 2 runs (109 atoms): 16 to 74 s each on one H100.", "r²SCAN+rVV10 search for a lower electronic state in our DFT code, 5 runs (109 atoms): 194 to 331 s each on 16 vCPUs (Intel Xeon, Intel Xeon 6975P-C).", "HSE06 search for a lower electronic state in our DFT code (109 atoms): 48 s on one H200.", "HSE06 search for a lower electronic state in our DFT code, 4 runs (109 atoms): 934 to 2,700 s each on 16 vCPUs (AMD EPYC, AMD EPYC 9755, Intel Xeon).", "screened hybrid single point in our DFT code (108 atoms): 20 s on one H200.", "screened hybrid single point with a search for a lower electronic state in our DFT code, 4 runs (109 atoms): 3,199 to 7,674 s each on 16 vCPUs (AMD EPYC, AMD EPYC 9755).", "rev-vdW-DF2 single point in our DFT code (108 atoms): 19 s on 16 vCPUs (AMD EPYC).", "rev-vdW-DF2 relaxation with a search for a lower electronic state in our DFT code, 4 runs (109 atoms): 150 to 345 s each on 16 vCPUs (AMD EPYC, AMD EPYC 9755, Intel Xeon, Intel Xeon 6975P-C).", "r²SCAN+rVV10 spin–orbit single point in our DFT code (108 atoms): 9 s on one H200.", "r²SCAN+rVV10 spin–orbit single point with a search for a lower electronic state in our DFT code, 4 runs (109 atoms): 23 to 33 s each on one H100."]}